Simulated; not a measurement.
{"formula": "CuMnInTe3", "space_group": "Cm", "property": "band gap and magnetic moments under pressure", "method": {"name": "r²SCAN+rVV10, from cells of slightly less and more volume with the shape and atoms relaxed, at 0 K", "program": "dft", "known_error": "In our tests of r²SCAN on nine mostly stiff crystals without moments, the gap's dE/d ln V was on average 1.0 eV from the measured one and its dE/dP 7 meV per GPa, though a soft crystal's error per GPa can be many times that, and those tests say nothing of a magnet's slopes."}, "notes": ["The slopes leave out spin–orbit coupling, which can change them.", "The remaining notes are on the crystal's structure and ground state.", "Without a U, the gap in r²SCAN+rVV10 of a compound with moments on an open d shell can be several times too narrow.", "r²SCAN+rVV10 can choose the wrong magnetic order, or give one to a crystal that really has none."], "values": {"gap_slope_with_pressure_meV_per_GPa": null, "gap_slope_with_log_volume_eV": null, "least_direct_gap_slope_with_log_volume_eV": -4.02, "log_moment_slope_with_log_volume": 0.18, "hydrostatic_bulk_modulus_GPa": 48.1}, "structure": {"cell": {"a": 14.604, "b": 4.397, "c": 6.221, "beta": 115.18}, "sites": [["Cu", "2a", 0, 0, 0], ["Mn", "2a", 0.3388, 0, 0.3271], ["In", "2a", 0.6647, 0, 0.6404], ["Te", "2a", 0.161, 0, 0.924], ["Te", "2a", 0.4959, 0, 0.2074], ["Te", "2a", 0.8464, 0, 0.5891]], "relaxed_in": "r²SCAN+rVV10", "starting_structure": "a calculated one from the Materials Project"}, "ground_state": {"method": "r²SCAN+rVV10", "program": "dft", "energy_above_hull_meV_per_atom": 24, "band_gap_eV": 1.0, "band_gap_with_spin_orbit_eV": 0.91, "magnetic_order": "antiferromagnetic"}, "notes_on_the_results": {"notes": ["With 2% less and more volume (steps of 0.02 in ln V), and the shape and atoms relaxed, in the same magnetic order, the pressure changes by +1.00 and −0.92 GPa, which is a bulk modulus of 48.1 GPa. Each 1% of volume changes a by 0.33%, b by 0.35% and c by 0.32%, and the angles too.", "The r²SCAN+rVV10 gap changes by +31 meV when squeezed and by −51 meV when stretched. Those make no single slope, as the bottom of the conduction bands moves to another k-point when stretched. The squeezed side alone gives a dE/d ln V of −1.56 eV and the stretched side −2.55, and neither counts as a result.", "The least direct gap changes by +80 meV when squeezed and by −81 meV when stretched, so its dE/d ln V is −4.02 eV and its dE/dP is 83.7 meV per GPa.", "The integral of the spin density's size, which is 0.81 μB per atom, changes by −0.37% when squeezed and by +0.35% when stretched, so d ln m/d ln V is 0.18."]}, "run_times": {"this_property": ["r²SCAN+rVV10 relaxation in a fixed cell, 9 runs (12 atoms, 120 k-points, spin-polarised): from 60 s (3 steps) to 1.9 min (4 steps) on 16 vCPUs (AMD EPYC), summing to 14 min.", "r²SCAN+rVV10 single point with band energies, 3 runs (12 atoms, 120 k-points, spin-polarised): from 64 s (bands at 77 k-points) to 73 s (bands at 78 k-points) on 16 vCPUs (AMD EPYC), summing to 3.4 min.", "Together these used 4.6 vCPU-hours."]}}